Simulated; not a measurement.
{"formula": "Cr2FeIr3", "space_group": "Cmmm", "property": "electric field gradients and quadrupole couplings", "method": {"name": "r²SCAN", "program": "dft", "known_error": "These runs use the DFT code's usual PAW data, as the ground state did."}, "notes": ["The gradients are for atoms at rest. Vzz is the tensor's principal value of largest size. A coupling is the size of eQVzz/h, for the isotope's tabulated quadrupole moment Q (Stone, IAEA, INDC(NDS)-0833, 2021). A site's number counts its element's sites in the structure's order.", "Spin–orbit coupling is left out, which can move the gradients at and beside Ir. In our tests it moved some heavy elements' by next to nothing, and Bi's in Bi₂Se₃ by over half.", "The gradients are those of the magnetic state, whose order, uneven filling of the orbitals or slight distortion can give a site a gradient or an asymmetry that the structure's symmetry forbids. Where it makes a site's atoms differ, the largest is given. An NQR line leaves out the hyperfine field of that order, which would split it.", "The remaining notes are on the crystal's structure and ground state.", "r²SCAN can give a metal moments that are too large, or that the real one lacks, and can choose the wrong order.", "r²SCAN's large moments on Cr made several metals' volumes over 5% too large in our tests."], "caution": "Some of these results are doubtful; see the notes after them.", "structure": {"cell": {"a": 3.833, "b": 11.495, "c": 3.653}, "sites": [["Cr", "4i", 0, 0.3329, 0], ["Fe", "2a", 0, 0, 0], ["Ir", "2c", 0.5, 0, 0.5], ["Ir", "4j", 0, 0.1645, 0.5]], "relaxed_in": "r²SCAN", "starting_structure": "a calculated one from the Alexandria database"}, "values": {"sites": {"Cr": {"Vzz_1e21_V_per_m2": -1.2, "asymmetry": 0.2, "isotope": "53Cr", "quadrupole_coupling_size_MHz": 4.36, "highest_NQR_line_MHz": 2.19}, "Fe": {"Vzz_1e21_V_per_m2": -1.17, "asymmetry": 0.77}, "Ir1": {"Vzz_1e21_V_per_m2": 10.9, "asymmetry": 0.13, "Vzz_axis": "along c", "isotope": "191Ir", "quadrupole_coupling_size_MHz": 215, "highest_NQR_line_MHz": 108}, "Ir2": {"Vzz_1e21_V_per_m2": 9.22, "asymmetry": 0.09, "Vzz_axis": "along c", "isotope": "191Ir", "quadrupole_coupling_size_MHz": 182, "highest_NQR_line_MHz": 91.1}}}, "ground_state": {"method": "r²SCAN", "program": "dft", "energy_above_hull_meV_per_atom": 0, "magnetic_order": "antiferromagnetic"}, "notes_on_the_results": {"notes": ["By Löwdin's projections in the DFT code, Ir1's d orbitals hold 8.00 electrons, and dxy + dx²−y² − (dxz + dyz)/2 − dz² is −0.09, with z along the axis of Vzz; Ir2's d orbitals hold 7.97 electrons, and dxy + dx²−y² − (dxz + dyz)/2 − dz² is −0.08, with z along the axis of Vzz. These counts move charge from anions to cations, so they compare only between sites with like neighbours, and to about 0.03 electron. A positive imbalance makes Vzz more positive, but uneven p orbitals, which aren't counted, often outweigh it.", "The gradient at Ir1 and Ir2 is less sure than the known error says.", "At Cr and Fe, a coarser mesh of k-points may change the gradient by up to a quarter, or by 0.04 × 10²¹ V/m² where it is small."]}, "run_times": {"this_property": ["r²SCAN single point with electric field gradients (12 atoms, 1,144 k-points, spin-polarised): 47 s on 16 vCPUs (Intel Xeon).", "r²SCAN single point with electric field gradients on a coarser k-mesh as a check (12 atoms, 540 k-points, spin-polarised): 4.3 min on 4 vCPUs (Intel Xeon).", "r²SCAN single point (12 atoms, 540 k-points, spin-polarised): 36 s on 16 vCPUs (AMD EPYC).", "Together these used 39 vCPU-minutes."]}}